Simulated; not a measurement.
{"formula": "V2O3", "space_group": "P-1", "property": "phonon spectrum", "method": {"name": "harmonic phonons by finite displacements in r²SCAN+U", "program": "The DFT code for the forces and phonopy 4.13 for the interpolation, with our own scripts for the force constants and sums", "known_error": "In our tests of r²SCAN on magnetic insulators, mostly with a U, the highest optical frequency at Γ, without any longitudinal shift, was typically 1% from the measured one and at worst 35% (17 crystals), and the entropy, which lacks the spins' part, up to 22% too low (4)."}, "notes": ["The force constants are from frozen waves at 12 distinct wavevectors, on a superlattice that is at least 11 Å across.", "The LO–TO splitting is from Born charges and ε∞ found by perturbation theory with PBEsol+U, on the crystal as relaxed in PBEsol+U, with a U of 2.4 eV on V, so the longitudinal modes and the highest frequency are less sure than the rest.", "The optical frequencies at Γ are without the shift of the longitudinal modes.", "The sums over the modes are given whether or not the crystal survives to each temperature, and leave out anharmonicity, thermal expansion and the spins' part.", "An instability between the calculated wavevectors could be missed, as could a weak one to a uniform strain.", "The Debye temperature is that of a Debye spectrum with the same mean frequency, and can lie far from the usual one, which rests on the sound waves.", "The dispersion's lines are in the reciprocal axes of the conventional cell, and run from Γ up to the wave that doubles the primitive cell. A point with * is interpolated, which is least sure for the lowest branches, and can make a real mode imaginary. At ζ = 0 the longitudinal modes have their shift for that direction.", "Wavevectors q are in the reciprocal axes of the conventional cell.", "The remaining notes are on the crystal's structure and ground state.", "In our tests on oxides, the gap in r²SCAN with a U missed measured ones by 0.5 eV on average, and was about as often too wide as too narrow.", "r²SCAN+U can choose the wrong magnetic order, or give one to a crystal that really has none.", "With a U, an order of the d orbitals can distort a crystal far more than it really does."], "caution": "Some of these results are doubtful; see the notes after them.", "values": {"has_imaginary_modes": false, "highest_frequency_cm-1": 766, "optical_frequencies_at_gamma_cm-1": [127, 160, 163, 208, 214, 248, 262, 297, 321, 344, 360, 372, 376, 385, 411, 419, 452, 458, 475, 486, 508, 509, 575, 606, 671, 680, 690], "highest_longitudinal_frequency_at_gamma_cm-1": 753, "frequencies_at_zone_boundary_cm-1": {"q = (0, 1/2, 0)": [69, 93, 134, 151, 174, 182, 192, 233, 245, 262, 286, 310, 335, 356, 372, 381, 390, 407, 425, 441, 445, 481, 494, 516, 576, 582, 609, 643, 709, 766], "q = (0, 0, 1/2)": [94, 95, 96, 118, 156, 192, 195, 209, 264, 286, 301, 321, 323, 332, 364, 372, 389, 401, 429, 436, 470, 481, 489, 506, 565, 601, 646, 679, 699, 718], "q = (0, 1/2, 1/2)": [104, 128, 138, 145, 166, 171, 193, 244, 253, 267, 310, 317, 329, 331, 364, 370, 391, 391, 438, 445, 460, 471, 497, 508, 560, 573, 628, 664, 727, 742], "q = (1/2, 1/2, 1/2)": [171, 181, 197, 214, 217, 226, 238, 263, 270, 280, 324, 339, 344, 369, 377, 383, 385, 410, 436, 465, 485, 500, 532, 541, 570, 580, 597, 603, 613, 629], "q = (1/2, 1/2, 0)": [176, 181, 207, 211, 236, 239, 241, 254, 285, 296, 312, 323, 341, 348, 365, 384, 402, 419, 436, 446, 486, 509, 525, 528, 552, 565, 605, 609, 631, 633], "q = (1/2, 0, 1/2)": [184, 191, 203, 211, 221, 224, 239, 262, 264, 286, 315, 340, 343, 362, 367, 389, 399, 400, 444, 460, 498, 506, 511, 533, 556, 571, 586, 601, 647, 649], "q = (1/2, 0, 0)": [186, 194, 203, 211, 226, 241, 242, 247, 289, 291, 317, 326, 331, 363, 368, 379, 389, 424, 434, 446, 489, 506, 507, 525, 542, 567, 599, 622, 642, 652]}, "dispersion_cm-1": {"(ζ, 0, 0)": {"ζ = 0": [0, 0, 0, 127, 163, 171, 208, 214, 249, 262, 298, 321, 349, 361, 372, 376, 408, 411, 443, 458, 475, 476, 508, 508, 575, 598, 606, 678, 690, 701], "ζ = 1/4*": [112, 126, 177, 189, 202, 206, 224, 246, 269, 276, 302, 323, 336, 347, 371, 390, 406, 414, 418, 449, 480, 489, 505, 535, 559, 585, 609, 633, 675, 685], "ζ = 1/2": [186, 194, 203, 211, 226, 241, 242, 247, 289, 291, 317, 326, 331, 363, 368, 379, 389, 424, 434, 446, 489, 506, 507, 525, 542, 567, 599, 622, 642, 652]}, "(0, ζ, 0)": {"ζ = 0": [0, 0, 0, 127, 160, 163, 208, 214, 250, 262, 297, 321, 348, 372, 372, 376, 386, 411, 443, 458, 475, 484, 486, 508, 540, 575, 606, 679, 690, 752], "ζ = 1/4*": [46, 58, 128, 134, 156, 175, 199, 203, 241, 261, 315, 321, 347, 360, 373, 378, 382, 400, 431, 454, 458, 484, 491, 512, 561, 579, 606, 660, 702, 759], "ζ = 1/2": [69, 93, 134, 151, 174, 182, 192, 233, 245, 262, 286, 310, 335, 356, 372, 381, 390, 407, 425, 441, 445, 481, 494, 516, 576, 582, 609, 643, 709, 766]}, "(0, 0, ζ)": {"ζ = 0": [0, 0, 0, 127, 160, 163, 208, 214, 260, 262, 297, 321, 346, 360, 372, 376, 386, 411, 419, 452, 458, 475, 488, 508, 575, 606, 626, 677, 690, 711], "ζ = 1/4*": [52, 55, 103, 121, 152, 158, 208, 233, 248, 276, 289, 321, 339, 358, 366, 371, 382, 412, 422, 442, 463, 479, 489, 507, 569, 603, 637, 678, 695, 714], "ζ = 1/2": [94, 95, 96, 118, 156, 192, 195, 209, 264, 286, 301, 321, 323, 332, 364, 372, 389, 401, 429, 436, 470, 481, 489, 506, 565, 601, 646, 679, 699, 718]}}, "density_of_states": {"bin_width_cm-1": 40, "percent_of_modes": [0, 1, 2, 4, 8, 8, 8, 7, 8, 10, 7, 5, 8, 5, 6, 5, 4, 2, 1, 0]}, "mean_frequency_cm-1": 384, "mean_frequency_by_element_cm-1": {"V": 284, "O": 451}, "debye_temperature_of_the_mean_frequency_K": 737, "widest_gap_cm-1": 0, "zero_point_energy_meV_per_atom": 71.4, "vibrational_free_energy_meV_per_atom": {"50 K": 71, "100 K": 71, "200 K": 65, "298 K": 52, "600 K": -23, "1000 K": -177}, "vibrational_entropy_J_per_K_mol_atoms": {"50 K": 0.4, "100 K": 2.6, "200 K": 9.3, "298 K": 15.9, "600 K": 30.7, "1000 K": 42.8}, "isochoric_heat_capacity_J_per_K_mol_atoms": {"50 K": 1.3, "100 K": 5.7, "200 K": 14.1, "298 K": 18.6, "600 K": 23.0, "1000 K": 24.2}, "isochoric_specific_heat_at_298_K_J_per_g_K": 0.62, "mean_on_site_force_constant_N_per_m": {"V": 291, "O": 213}, "rms_displacement_along_one_axis_at_298_K_Å": {"V": 0.062, "O": 0.071}, "rms_displacement_along_one_axis_at_0_K_Å": {"V": 0.038, "O": 0.053}, "rms_displacement_by_axis_at_298_K_Å": {"V": {"a": 0.064, "b": 0.061, "c": 0.061}, "O": {"a": 0.07, "b": 0.07, "c": 0.075}}}, "measured": ["Measured on V2O3 (phase not stated): Debye temperature 610 K (150 to 273 K, calorimetric).", "Measured on V2O3 (phase not stated): Debye temperature 643 K (150 to 273 K, from elastic constants).", "Measured on V2O3 (R-3c): heat capacity 103.2 J/(mol K), or 20.64 J/(K·mol of atoms) (298 K).", "Measured on V2O3 (corundum structure, R-3c): heat capacity 103.9 J/(mol K) (300 K).", "Measured on V2O3 (R-3c): heat capacity 103.2 J/(mol K) (298 K).", "Measured on V2O3 (R-3c): standard entropy 98.3 J/(mol K), or 19.7 J/(K·mol of atoms) (298 K).", "Measured on V2O3 (corundum, R-3c): standard entropy 23.5 cal/(mol K) (298.15 K).", "Measured on V2O3 (R-3c): standard entropy 98.12 J/(mol K), or 19.62 J/(K·mol of atoms) (298 K)."], "structure": {"cell": {"a": 2.959, "b": 5.776, "c": 6.533, "alpha": 105.51, "beta": 91.7, "gamma": 103.98}, "sites": [["V", "2i", 0.1267, 0.28, 0.3242], ["V", "2i", 0.3516, 0.6992, 0.1725], ["O", "2i", 0.1562, 0.3152, 0.0345], ["O", "2i", 0.221, 0.4163, 0.641], ["O", "2i", 0.4702, 0.951, 0.7099]], "relaxed_in": "r²SCAN+U (U = 1 eV on V)", "starting_structure": "a calculated one from the Open Quantum Materials Database"}, "ground_state": {"method": "r²SCAN+U", "program": "dft", "energy_above_hull_meV_per_atom": 29, "magnetic_order": "antiferromagnetic"}, "notes_on_the_results": {"notes": ["The zone's boundary is listed only where a wave doubles the cell. The softest mode there has 76% of its kinetic energy on V and 24% on O, and moves the atoms mostly along c.", "The spectrum has no gap wider than 6 cm⁻¹.", "The forces are those of its calculated antiferromagnetic order at 0 K.", "Its d or f orbitals are ordered, and how its modes split depends on which of their states the search found.", "The remaining notes are on the crystal's structure and ground state.", "The crystal's relaxation began in space group C2/m with 10 atoms in the primitive cell, and didn't keep that symmetry.", "The crystal lies 29 meV per atom above another structure of this formula, a measured one (COD 1532125) in space group C2/c.", "Against the structure on which the magnetic orders were first compared, the lowest one's relaxation strains the crystal by up to 2.9% and shifts atoms by up to 0.06 Å."]}, "run_times": {"this_property": ["r²SCAN+U single point, 205 runs (spin-polarised): from 17 s (20 atoms, 144 k-points) to 3.7 min (40 atoms, 72 k-points) on 16 vCPUs, summing to 4.5 h.", "PBEsol+U single point, 4 runs (20 atoms, spin-polarised): from 10 s to 22 s (both of those: 48 k-points) on 4 vCPUs (Intel Xeon), summing to 59 s.", "PBEsol+U single point (20 atoms, 210 k-points, spin-polarised): 36 s on 16 vCPUs (Intel Xeon).", "PBEsol+U search for the lowest filling of the orbitals, 2 runs (20 atoms, 12 k-points, spin-polarised, light settings): 9 to 60 s each on 4 vCPUs (Intel Xeon).", "PBEsol+U relaxation (20 atoms, 48 k-points, spin-polarised, 10 steps): 22 s on 16 vCPUs (Intel Xeon).", "PBEsol+U single point with band energies, 3 runs (20 atoms, 210 k-points, spin-polarised): from 17 s (bands at 15 k-points) to 34 s (bands at 186 k-points) on 16 vCPUs (Intel Xeon), summing to 77 s.", "PBEsol+U DFPT permittivity and Born charges with their ground state (20 atoms, 120 k-points, further k-points of its own for the field's response, spin-polarised): 53 s on 16 vCPUs (AMD EPYC).", "phonopy, phonon spectrum and thermal properties from given force constants (10 atoms): 7 s on 4 vCPUs (Intel Xeon).", "phonopy, phonon density of states from given force constants (10 atoms): 3 s on 4 vCPUs (Intel Xeon).", "phonopy, phonon dispersion from given force constants (10 atoms): 2 s on 4 vCPUs (Intel Xeon).", "Together these used 73 vCPU-hours."]}}